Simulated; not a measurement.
{"formula": "MgPtZn", "space_group": "Cmcm", "property": "orbital make-up of the electronic states", "method": {"name": "r²SCAN, with Löwdin's projections of the states", "program": "our DFT code", "known_error": "In our tests on 61 crystals, our DFT code and VASP agreed within 0.05 eV on a centre and 1 point on a share nine times in ten, but another choice of orbitals often changes a share by 10 to 60% of itself, and typically moves a centre by 0.1 eV, or by 0.3 for an early metal's d and 0.7 for a metal's p."}, "notes": ["Our DFT code projects the states on free atoms' orbitals, made orthogonal by Löwdin's method, and our own script averages over energy, so counts and shares are approximate.", "A shell's centre is the mean energy of the middle 80% of its filled states, over all its element's atoms, and its marks are the means around their 10% and 90% points. Its count includes its share of the bonds, so a formally empty shell has one too.", "In our tests against measurement (in arXiv:1505.05245 and arXiv:2007.11150), r²SCAN put the d states of Zn and Cd 1.6 to 3.2 eV too high.", "Energies are from the Fermi level, and states are counted down to −12 eV, or −17 for Zn 3d. A shell may have gaps between its marks, so its centre is a mean and needn't be a level. Weight in a distant band can pull a mark far out, and the centre too.", "Densities of states are of both spins, and are converged to about 5%, except beside narrow peaks and in dips. Those at the Fermi level are averaged over about 0.1 eV, so beside a steep edge they take in its tail.", "These states are calculated without spin–orbit coupling, which would split Pt 5d."], "caution": "Some of these results are doubtful; see the notes after them.", "structure": {"cell": {"a": 4.158, "b": 9.255, "c": 5.167}, "sites": [["Mg", "4c", 0, 0.2862, 0.25], ["Pt", "4c", 0, 0.5835, 0.25], ["Zn", "4a", 0, 0, 0]], "relaxed_in": "r²SCAN", "starting_structure": "a calculated one, made by putting other elements into a structure from the Materials Project or the Crystallography Open Database and relaxing it with the learned potential PET-OMat"}, "values": {"filled_shells": {"Pt 5d": {"electrons_per_atom": 9.5, "centre_eV": -3.35, "lower_mark_eV": -5.2, "upper_mark_eV": -1.9}, "Zn 3d": {"electrons_per_atom": 10.0, "centre_eV": -7.59, "lower_mark_eV": -8.0, "upper_mark_eV": -6.9}}, "states_at_the_fermi_level_per_eV_per_atom": 0.34, "mean_states_per_eV_per_atom_in_ranges_from_the_fermi_level": {"−1.5 to 0 eV": 0.32, "−0.3 to 0 eV": 0.33, "0 to 0.3 eV": 0.34, "0 to 1.5 eV": 0.31}, "shares_at_the_fermi_level_percent": {"Pt 5d": 16, "Zn 3d": 1, "the rest": 83}, "states_at_the_fermi_level_per_eV_per_atom_of_its_element": {"Pt 5d": 0.17, "Zn 3d": 0.01}}, "ground_state": {"method": "r²SCAN", "program": "our DFT code", "energy_above_hull_meV_per_atom": 35, "magnetic_order": "none"}, "notes_on_the_results": {"notes": ["Within 1.5 eV of the Fermi level the density of states, per eV and atom and averaged over about 0.1 eV, is highest (0.45) at the lower end of that range. Within 1.5 eV of the Fermi level it is lowest (0.19) at the upper end of that range.", "The rest of the states lies in shells that aren't named, such as most elements' outer s, or in no orbital, as between the atoms. At the Fermi level it is so large that the named shells are a poor description. Most metals' empty p shells aren't projected on, so their neighbours' counts and shares take in part of that weight.", "The remaining notes are on the crystal's structure and ground state.", "The crystal lies 35 meV per atom above another structure of this formula, one built by analogy with a form of MgCoZn, in space group Imma."]}, "run_times": {"this_property": ["Our DFT code, r²SCAN single point with density of states (6 atoms, 567 k-points, 3,757-point k-mesh for the density of states): 15 s on 16 vCPUs (AMD EPYC)."]}}